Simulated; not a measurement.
{"formula": "La2CuScS5", "space_group": "Cmc2_1", "property": "relaxed structure and formation energy", "method": {"name": "r²SCAN", "program": "dft", "known_error": "On compounds other than oxides and halides in our tests, it missed measured formation enthalpies by 0.06 eV per atom and volumes by 1.6% on average. Its competing phases and elements may have used any of our builds. Put on one zero, their energies agreed within 0.13 meV per atom in nine of ten, but about one magnetic run in fifty ended in another state."}, "notes": ["A learned potential took the relaxation's first steps, and DFT finished it. No distortion of lower symmetry was looked for, except any that an order of spins or orbitals brings, so the crystal may be unstable against one.", "The hull is built from a list of measured and predicted phases of these elements, in the same method. Most of those were relaxed by a learned potential and then loosely by DFT, which in a few left the potential's cell as it was.", "In our tests the cohesive energies of 22 transition metals missed by 0.4 eV per atom on average, and a compound carries its elements' errors in proportion.", "A label such as La1 counts that element's sites, in the structure's order.", "r²SCAN puts Cu's and Ag's filled d levels too high, so such a compound's gap is typically 0.6 to 1.1 eV too narrow, and can close."], "caution": "Some of these results are doubtful; see the notes after them.", "structure": {"cell": {"a": 3.921, "b": 16.68, "c": 11.655}, "sites": [["La", "4a", 0, 0.1113, 0], ["La", "4a", 0, 0.126, 0.3768], ["Cu", "4a", 0, 0.4381, 0.2381], ["Sc", "4a", 0, 0.1936, 0.6765], ["S", "4a", 0, 0.0477, 0.6367], ["S", "4a", 0, 0.2897, 0.0259], ["S", "4a", 0, 0.3086, 0.3278], ["S", "4a", 0, 0.3511, 0.6846], ["S", "4a", 0, 0.4984, 0.9104]], "relaxed_in": "r²SCAN", "before_relaxation": {"source": "a calculated one from the Alexandria database", "space_group": "Cmc2_1", "cell": {"a": 3.922, "b": 16.705, "c": 11.639}, "sites": [["La", "4a", 0, 0.1116, 0], ["La", "4a", 0, 0.1259, 0.3769], ["Cu", "4a", 0, 0.4374, 0.2385], ["Sc", "4a", 0, 0.1936, 0.6766], ["S", "4a", 0, 0.0476, 0.635], ["S", "4a", 0, 0.2897, 0.0254], ["S", "4a", 0, 0.3083, 0.3294], ["S", "4a", 0, 0.3513, 0.6848], ["S", "4a", 0, 0.4983, 0.9117]]}}, "values": {"formation_energy_eV_per_atom": -2.079, "energy_above_hull_meV_per_atom": 16, "cohesive_energy_eV_per_atom": 5.47, "band_gap_eV": 0.43, "gap_is_direct": false, "least_direct_gap_eV": 0.49, "density_g_per_cm3": 4.76, "volume_Å3_per_atom": 21.17, "magnetic_order": "none", "dimensions_of_bonding": 3, "is_polar": true, "nearest_neighbours_Å": {"Cu–S": 2.27, "Sc–S": 2.48, "La–S": 2.88}, "neighbours": {"La1 and La2": "8 S at 2.88 to 3.30 Å", "Cu": "4 S (1 at 2.27, 2 at 2.30 and 1 at 2.40 Å) and 2 Sc at 3.03 Å [CuS₄ tetrahedron, angles 92 to 117°]", "Sc": "6 S at 2.48 to 2.65 Å and 2 Cu at 3.03 Å [ScS₆ octahedron, angles 84 to 96°]", "S1": "2 Cu at 2.30 Å, 1 Sc at 2.48 Å and 2 La at 3.09 and 3.30 Å", "S2": "2 Sc at 2.65 Å (96° apart) and 3 La (2 at 2.97 and 1 at 2.99 Å)", "S3": "1 Cu at 2.40 Å, 2 Sc at 2.64 Å and 3 La (1 at 3.10 and 2 at 3.11 Å)", "S4": "1 Sc at 2.63 Å and 4 La (2 at 2.98 and 2 at 3.00 Å)", "S5": "1 Cu at 2.27 Å and 4 La (2 at 2.88 and 2 at 2.91 Å)"}, "shortest_distances_of_other_pairs_Å": {"La–Sc": 3.67, "La–Cu": 3.72, "La–La": 3.92, "Cu–Cu": 3.92, "Sc–Sc": 3.92}, "lowest_mixture_of_other_formulas": [{"formula": "LaScS3", "space_group": "Pnma", "share_of_atoms": 0.556, "formation_energy_eV_per_atom": -2.393, "structure_is_from": "the Materials Project"}, {"formula": "LaCuS2", "space_group": "Pnma", "share_of_atoms": 0.444, "formation_energy_eV_per_atom": -1.706, "structure_is_from": "our own calculations"}], "energy_above_that_mixture_meV_per_atom": 9}, "notes_on_the_results": {"notes": ["With a gap as narrow as this crystal's, r²SCAN can put the wrong valley lowest, as it does in Ge.", "Through its 8 S, La1 shares faces with 3 La, edges with 3 La, 2 Cu and 3 Sc, and corners with 4 La, 2 Cu and 3 Sc. Through its 8 S, La2 shares faces with 3 La and 1 Sc, edges with 3 La and 2 Sc, and corners with 4 La, 5 Cu and 2 Sc. Through its 4 S, Cu shares edges with 2 La and 2 Sc, and corners with 7 La and 2 Cu (Cu–S–Cu 117°). Through its 6 S, Sc shares a face with 1 La, edges with 5 La, 2 Cu and 2 Sc, and corners with 5 La.", "The formation energy is relative to double hcp La, fcc Cu, hcp Sc (ferromagnetic in r²SCAN, unlike the real metal; the moments lower that metal by about 40 meV per Sc atom) and orthorhombic S₈.", "The crystal lies 16 meV per atom above another structure of this formula, one built by analogy with a form of La₂BiCuS₅, in space group Pnma. That structure has a formation energy of −2.094 eV per atom and 21.3 Å³ per atom, and is listed with 36 atoms in its primitive cell. On its own mesh of k-points, that structure's gap is 0.7 eV in r²SCAN (a full calculation, which looks between those k-points, may find it up to 1 eV narrower, or closed).", "No moments survive from a start with parallel spins.", "The band gap is indirect, from Γ to the zone-boundary point k = (0, 1, 0). The least direct gap lies at Γ. Here k is in the reciprocal axes of the conventional cell."]}, "run_times": {"relaxation_and_ground_state": ["The learned potential PET-MAD, first guess at the structure, which DFT may not use (18 atoms): 17 s on 4 vCPUs (Intel Xeon).", "r²SCAN single point, 2 runs (18 atoms): 28 s (24 k-points, spin-polarised) and 41 s (120 k-points) on 4 vCPUs (AMD EPYC).", "r²SCAN single point (18 atoms, 160 k-points): 18 s on 16 vCPUs (AMD EPYC).", "r²SCAN relaxation (18 atoms, 81 k-points, 6 steps): 22 s on 16 vCPUs (AMD EPYC).", "r²SCAN single point with band energies (18 atoms, 81 k-points, bands at 99 k-points): 21 s on 16 vCPUs (AMD EPYC).", "r²SCAN single point with band energies (18 atoms, 81 k-points, bands at 9 k-points): 31 s on 4 vCPUs (AMD EPYC).", "Together these used 24 vCPU-minutes."]}}